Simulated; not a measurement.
{"formula": "MgAgGa2", "space_group": "I4/mmm", "property": "optical response and colour of a metal", "method": {"name": "r²SCAN", "program": "dft", "known_error": "In our tests on 21 metals, its reflectance near 633 nm missed the measured one by 4 percentage points in the median, but by 19 to 28 in copper, TiN and AuAl₂, and in an earlier test by 38 in VN."}, "notes": ["The spectrum is that of independent particles, without local fields or spin–orbit coupling. The free electrons' damping isn't calculated, but taken as 0.1 eV. The transitions between bands are smeared by 0.1 eV, and their lifetimes, which would smooth peaks and dips, are left out.", "A reflectance is a flat surface's at normal incidence, and the colour is that of its mirror reflection in daylight. They and ε are means over polarisations. The film is free-standing and has that mean ε, and the sunlight is AM1.5G. The sphere is far smaller than the wavelength, and a value for a range is a mean over photon energy.", "r²SCAN puts the filled d bands of Ag too high, so any transitions from them begin too low, in a true metal by some tenths of an eV.", "The lowest plasmon is taken as the first energy at which ε₁ rises through zero with an ε₂ under 2, or under 5 if that zero is sharp. The strongest peak of energy loss can lie far higher. Over 8 eV ε₁ often grazes zero, so the plasmon can be many eV wide, and another zero could have counted. Its energy hasn't been tested against measurement."], "values": {"unscreened_plasma_energy_of_free_electrons_eV": 7.64, "least_unscreened_plasma_energy_over_polarisations_eV": 6.59, "polarisation_of_plasmon_and_onset": "across c", "lowest_plasmon_eV": 12.39, "interband_onset_eV": null, "reflectance_percent": {"450 nm": 84, "550 nm": 84, "633 nm": 84, "650 nm": 84}, "permittivity_at_633_nm": {"ε1": -34, "ε2": 24}, "interband_ε2": {"0.5 eV": 172, "0.75 eV": 87, "1 eV": 59, "1.25 eV": 45, "1.5 eV": 41, "2 eV": 22, "3 eV": 7.4, "5 eV": 2.4}, "plasmonic_quality_−ε1/ε2_at_633_nm": 1.4, "colour_CIELAB": {"L*": 93, "a*": 0, "b*": 0, "C*": 0}, "sunlight_absorbed_by_an_opaque_piece_percent": 15, "daylight_through_a_10_nm_film_percent": 14, "width_of_hyperbolic_range_eV": 0.0, "absorption_of_a_small_sphere_in_water_um2_per_um3": {"400 to 700 nm": 6.3, "700 to 1350 nm": 1.6}, "mean_interband_ε2_from_800_to_2500_nm": 70}, "structure": {"cell": {"a": 4.118, "c": 16.629}, "sites": [["Mg", "4e", 0, 0, 0.1259], ["Ag", "4d", 0, 0.5, 0.25], ["Ga", "4c", 0, 0.5, 0], ["Ga", "4e", 0, 0, 0.368]], "relaxed_in": "r²SCAN", "starting_structure": "a calculated one from the Alexandria database"}, "ground_state": {"method": "r²SCAN", "program": "dft", "energy_above_hull_meV_per_atom": 58, "magnetic_order": "none"}, "notes_on_the_results": {"notes": ["The free electrons' plasma energy is 7.64 eV (8.1 across c and 6.6 along c). The plasmon is given for light polarised across c, where the crystal conducts best. With the transitions between bands, the lowest plasmon lies at 12.39 eV, where that polarisation's ε₁ rises through zero and ε₂, with the free electrons' part, is 0.68.", "For light polarised across c, the ε₂ of the transitions between bands is already over 1 at 0.3 eV, the lowest energy that is looked at, so no onset is given. A clear window, in which it stays under 1 just above the plasmon, is looked for only where the plasmon lies under 5 eV.", "The absorption of a small sphere of it in water has no strong, clear peak between 0.5 and 5 eV, but rises to 138 μm² per μm³ by 5 eV. The sphere's plasmon needs ε₁ near −3.5 and a small ε₂.", "The remaining notes are on the crystal's structure and ground state.", "The crystal's relaxation began in space group Fmmm with 8 atoms in the primitive cell, and ended within 0.03 Å of the higher symmetry of space group I4/mmm."]}, "run_times": {"this_property": ["r²SCAN single point with independent-particle optics (8 atoms, 512 k-points, 99 bands, k·p interpolation between the k-points): 75 s on 4 vCPUs (AMD EPYC)."]}}